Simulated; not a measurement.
{"formula": "Ni3Cr2Ti(PO4)6", "space_group": "R3", "property": "relaxed structure and formation energy", "method": {"name": "r²SCAN+U (U = 2.4 eV on Ni, 1 eV on Cr and 1.4 eV on Ti)", "program": "dft", "known_error": "On oxides and halides with a U in our tests, it missed measured formation enthalpies by 0.03 eV per atom and volumes by 1% on average. Its competing phases and elements may have used any of our builds. Put on one zero, their energies agreed within 0.13 meV per atom in nine of ten, but about one magnetic run in fifty ended in another state."}, "notes": ["A learned potential took the relaxation's first steps, and DFT finished it. No distortion of lower symmetry was looked for, except any that an order of spins or orbitals brings, so the crystal may be unstable against one.", "The hull is built from a list of measured and predicted phases of these elements, in the same method. Most of those were relaxed by a learned potential and then loosely by DFT, which in a few left the potential's cell as it was.", "The energies of the metals with a U, and of O₂, F₂ and Cl₂, each have a shift that is fitted to measured formation enthalpies.", "The states at the Fermi level are averaged over about 0.1 eV.", "A label such as Ni1 counts that element's sites, in the structure's order.", "The formation energy is relative to Ni's fitted energy, Cr's fitted energy, Ti's fitted energy, black P (measured enthalpies usually start from red P or else from white P, which lies higher) and O₂'s fitted energy.", "r²SCAN+U can choose the wrong magnetic order, or give one to a crystal that really has none."], "caution": "Some of these results are doubtful; see the notes after them.", "structure": {"cell": {"a": 8.531, "c": 19.931}, "sites": [["Ni", "3a", 0, 0, 0], ["Ni", "3a", 0, 0, 0.2168], ["Ni", "3a", 0, 0, 0.501], ["Cr", "3a", 0, 0, 0.36], ["Cr", "3a", 0, 0, 0.8578], ["Ti", "3a", 0, 0, 0.7112], ["P", "9b", 0.0006, 0.7019, 0.1078], ["P", "9b", 0.0345, 0.3652, 0.2728], ["O", "9b", 0.0094, 0.8365, 0.7852], ["O", "9b", 0.0023, 0.1753, 0.2909], ["O", "9b", 0.0073, 0.8008, 0.1715], ["O", "9b", 0.0176, 0.1991, 0.6673], ["O", "9b", 0.1516, 0.4467, 0.2117], ["O", "9b", 0.1401, 0.6807, 0.7127], ["O", "9b", 0.1608, 0.6668, 0.0959], ["O", "9b", 0.1686, 0.4838, 0.5929]], "relaxed_in": "r²SCAN+U (U = 2.4 eV on Ni, 1 eV on Cr and 1.4 eV on Ti)", "before_relaxation": {"source": "a calculated one from the Materials Project", "space_group": "R3", "cell": {"a": 8.641, "c": 20.276}, "sites": [["Ni", "3a", 0, 0, 0], ["Ni", "3a", 0, 0, 0.2141], ["Ni", "3a", 0, 0, 0.4985], ["Cr", "3a", 0, 0, 0.3573], ["Cr", "3a", 0, 0, 0.8562], ["Ti", "3a", 0, 0, 0.7085], ["P", "9b", 0.002, 0.7011, 0.105], ["P", "9b", 0.0334, 0.3654, 0.2709], ["O", "9b", 0.0073, 0.8346, 0.7825], ["O", "9b", 0.0111, 0.1799, 0.2876], ["O", "9b", 0.0116, 0.8003, 0.1688], ["O", "9b", 0.018, 0.1976, 0.6643], ["O", "9b", 0.1384, 0.4507, 0.2085], ["O", "9b", 0.1407, 0.6823, 0.7115], ["O", "9b", 0.1627, 0.6699, 0.0935], ["O", "9b", 0.166, 0.4885, 0.5935]]}}, "values": {"formation_energy_eV_per_atom": -2.197, "energy_above_hull_meV_per_atom": 120, "band_gap_eV": 0.0, "states_at_fermi_level_per_eV_per_atom": 0.24, "unenhanced_sommerfeld_coefficient_mJ_per_K2_per_mol_of_atoms": 0.56, "density_g_per_cm3": 3.56, "volume_Å3_per_atom": 11.63, "magnetic_order": "ferrimagnetic", "kind_of_order_is_decided_in_this_method": false, "net_moment_μB_per_formula_unit": 2.0, "dimensions_of_bonding": 3, "is_polar": true, "nearest_neighbours_Å": {"P–O": 1.49, "Ti–O": 1.85, "Ni–O": 1.94, "Cr–O": 2.02}, "neighbours": {"Ni1, Ni2 and Ni3": "6 O at 1.94 to 2.09 Å [NiO₆ octahedron, angles 76 to 101°]", "Cr1 and Cr2": "6 O at 2.02 to 2.04 Å [CrO₆ octahedron, angles 75 to 104°]", "Ti": "6 O (3 at 1.85 and 3 at 2.06 Å) [TiO₆ octahedron, uneven bonds, angles 74 to 99°]", "P1 and P2": "4 O at 1.49 to 1.59 Å", "O1": "1 P at 1.59 Å, 1 Cr at 2.04 Å and 1 Ti at 2.06 Å", "O2, O7 and O8": "1 P at 1.55 to 1.56 Å, 1 Cr at 2.02 to 2.03 Å and 1 Ni at 2.05 to 2.09 Å", "O3, O5 and O6": "1 P at 1.49 to 1.51 Å and 1 Ni at 1.94 to 1.95 Å (P–O–Ni 147 to 152°)", "O4": "1 P at 1.55 Å and 1 Ti at 1.85 Å (P–O–Ti 154°)"}, "shortest_distances_of_other_pairs_Å": {"Ni–Cr": 2.81, "Cr–Ti": 2.92}, "lowest_mixture_of_other_formulas": [{"formula": "Ni2P2O7", "space_group": "P2_1/c", "share_of_atoms": 0.382, "formation_energy_eV_per_atom": -2.1, "structure_is_from": "the Materials Project"}, {"formula": "TiP2O7", "space_group": "P2_1/c", "share_of_atoms": 0.278, "formation_energy_eV_per_atom": -2.761, "structure_is_by_analogy": true}, {"formula": "CrPO4", "space_group": "Imma", "share_of_atoms": 0.25, "formation_energy_eV_per_atom": -2.47, "structure_is_from": "the Materials Project"}, {"formula": "NiCrO4", "space_group": "Cmcm", "share_of_atoms": 0.083, "formation_energy_eV_per_atom": -1.564, "structure_is_from": "the Materials Project"}, {"formula": "O2", "share_of_atoms": 0.007}], "energy_above_that_mixture_meV_per_atom": 120}, "notes_on_the_results": {"notes": ["Through its 6 O, each Ni shares a face with 1 Cr, and corners with 6 P. Through its 6 O, Cr1 shares faces with 2 Ni, and corners with 6 P. Through its 6 O, Cr2 shares faces with 1 Ni and 1 Ti, and corners with 6 P. Through its 6 O, Ti shares a face with 1 Cr, and corners with 6 P. Through its 4 O, each P shares corners with 3 Ni, 2 Cr and 1 Ti.", "No other structure of this formula was found to lie lower.", "The magnetic order is undecided, since the lowest states are too close to rank with confidence.", "Occupations of the d shells' natural orbitals, out of 1 for each spin, with U = 1 eV on Cr and 2.4 eV on Ni and 1.4 eV on Ti: Ni1, majority 1.00 × 3, 0.99 × 2 and minority 0.99, 0.95 × 2, 0.14 × 2; Ni2, majority 1.00 × 3, 0.99 × 2 and minority 0.99, 0.94 × 2, 0.14 × 2; Ni3, majority 1.00 × 3, 0.93 × 2 and minority 1.00 × 2, 0.99, 0.15 × 2; Cr1, majority 0.98, 0.96 × 2, 0.28 × 2 and minority 0.21 × 2, 0.08 × 2, 0.07. Other sites are left out.", "The electrons with a U may settle in several states, and this is the lowest that a search found in this cell.", "Any gap is under 0.05 eV. Its Fermi level lies about 0.2 eV below a gap of about 2.2 eV, with 2 holes between them for every 36 atoms.", "The crystal comes out as a metal with its U, which suits insulators: a U favours moments, and an order of charges or orbitals that would open a gap can be missed."]}, "run_times": {"relaxation_and_ground_state": ["The learned potential PET-OMat, first guess at the structure, which DFT may not use (36 atoms): 10 s on 4 vCPUs (AMD EPYC).", "r²SCAN+U single point, 62 runs (spin-polarised): from 10 s (36 atoms, 50 k-points, light settings) to 7.4 min (72 atoms, 108 k-points) on 16 vCPUs, summing to 73 min.", "r²SCAN+U single point, 2 runs (36 atoms, 16 k-points, spin-polarised, light settings): 12 to 34 s each on 4 vCPUs.", "r²SCAN+U search for the lowest filling of the orbitals, 3 runs (36 atoms, 9 k-points, spin-polarised, light settings): 93 s to 11 min each on 4 vCPUs (Intel Xeon), summing to 24 min.", "r²SCAN+U relaxation, 9 runs (spin-polarised): from 55 s (36 atoms, 98 k-points, 7 steps) to 11 min (36 atoms, 5×5×5 k-mesh, 21 steps) on 16 vCPUs, summing to 28 min.", "r²SCAN+U single point (36 atoms, 50 k-points, light settings): 55 s on 16 vCPUs (Intel Xeon).", "r²SCAN+U single point with band energies, 2 runs (36 atoms, 6×6×6 k-mesh, spin-polarised): 69 s (bands at 25 k-points) and 78 s (bands at 92 k-points) on 16 vCPUs (AMD EPYC).", "Together these used 29 vCPU-hours."]}}